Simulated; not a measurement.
{"formula": "Fr3MoCl6", "space_group": "P-31c", "property": "magnetic ground state among collinear orders", "method": {"name": "r²SCAN+U+rVV10 (U = 2.7 eV on Mo)", "program": "dft", "known_error": "On oxides and halides with a U in our tests, it told rightly whether a magnet has a net moment or is an antiferromagnet in 158 of 184, missed measured ordered moments by 0.3 μB on average, and gave an order to 10 of 11 that really have none."}, "notes": ["The moments are spins alone, and a site's is that within a sphere whose radius is about 0.4 of its atom's shortest bond. That holds only a third to three quarters of a 4d or 5d ion's spin.", "The values with spin–orbit coupling rest on a further run, with no atom moved and the spins started along c. All the others leave it out.", "Nearly all the compounds of Fr from which the hull is built are copies of like elements' compounds, so a missing competing phase is likelier than usual."], "caution": "Some of these results are doubtful; see the notes after them.", "values": {"magnetic_order": "ferromagnetic", "kind_of_order_is_decided_in_this_method": false, "net_moment_μB_per_formula_unit": 3.0, "magnetisation_T": 0.085, "site_moments_μB": {"Mo": 2.18}, "with_spin_orbit": {"sizes_of_spin_moments_μB": {"Mo": 2.17}, "net_spin_moment_μB_per_formula_unit": 3.0}, "without_it_on_the_same_k_points": {"sizes_of_spin_moments_μB": {"Mo": 2.18}, "net_spin_moment_μB_per_formula_unit": 3.0}, "list_of_orders": [{"order": "spins opposed in all of the Mo–Mo pairs at 8.28 Å", "energy_meV_per_magnetic_atom": -0.1}, {"order": "spins opposed in 2/3 of the Mo–Mo pairs at 8.28 Å", "energy_meV_per_magnetic_atom": -0.1}, {"order": "spins opposed in half of the Mo–Mo pairs at 8.28 Å", "energy_meV_per_magnetic_atom": -0.1}, {"order": "spins opposed in 1/3 of the Mo–Mo pairs at 8.28 Å", "energy_meV_per_magnetic_atom": -0.1}, {"order": "parallel spins", "energy_meV_per_magnetic_atom": 0}]}, "structure": {"cell": {"a": 8.418, "c": 13.401}, "sites": [["Fr", "2a", 0, 0, 0.25], ["Fr", "4f", "1/3", "2/3", 0.5723], ["Mo", "2c", "1/3", "2/3", 0.25], ["Cl", "12i", 0.0967, 0.4218, 0.1426]], "relaxed_in": "r²SCAN+U+rVV10 (U = 2.7 eV on Mo)", "starting_structure": "a guess, made by putting other elements into another crystal's structure, with its cell estimated from like compounds, by learned potentials and a fit to DFT's volumes"}, "ground_state": {"method": "r²SCAN+U+rVV10", "program": "dft", "energy_above_hull_meV_per_atom": 63}, "notes_on_the_results": {"notes": ["By their coarse meshes of k-points, the list's energies can be several meV off.", "The magnetic order is undecided, since the lowest states are too close to rank with confidence. One of them has opposed spins and no net moment, and the values are for another. The spins lie 8.3 Å or more apart and hardly couple, so they would be paramagnetic at all but the lowest temperatures.", "No state is clearly lower than this one, of those found from six collinear starts. The list's distances and energies, per Mo, are from rougher runs with fewer k-points, on the structure relaxed from parallel spins. With the full k-points, and relaxed only where that promised a gain, the best other state lies 0.1 meV per Mo lower. That is so slight that parallel spins are shown by convention. The gap depends on the order: in r²SCAN+U+rVV10 and on the same k-points, another state, with opposed spins and no net moment, has a gap that is 0.06 eV wider. The list leaves out the state without moments, which lies at +2988.", "The gap in r²SCAN+U+rVV10 may be too narrow, but a U on Mo or W can also open a gap in a crystal that is really a metal."]}}